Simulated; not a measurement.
{"formula": "Mg2Ag7Zn2", "space_group": "Imm2", "property": "electric field gradients and quadrupole couplings", "method": {"name": "r²SCAN", "program": "dft", "known_error": "In our tests on 74 crystals, 83 quadrupole couplings of various elements lay typically 10% from the measured ones, and within 25% four times in five, though small ones can be far off."}, "notes": ["The gradients are for atoms at rest. Vzz is the tensor's principal value of largest size. A coupling is the size of eQVzz/h, for the isotope's tabulated quadrupole moment Q (Stone, IAEA, INDC(NDS)-0833, 2021). A site's number counts its element's sites in the structure's order."], "caution": "Some of these results are doubtful; see the notes after them.", "values": {"sites": {"Mg": {"Vzz_1e21_V_per_m2": -1.02, "asymmetry": 0.89, "isotope": "25Mg", "quadrupole_coupling_size_MHz": 4.88, "highest_NQR_line_MHz": 1.32}, "Ag1": {"Vzz_1e21_V_per_m2": 2.13, "asymmetry": 0.01}, "Ag2": {"Vzz_1e21_V_per_m2": 0.9, "asymmetry": 0.94}, "Ag3": {"Vzz_1e21_V_per_m2": -5.29, "asymmetry": 0.97}, "Ag4": {"Vzz_1e21_V_per_m2": -5.26, "asymmetry": 0.86}, "Zn1": {"Vzz_1e21_V_per_m2": 1.74, "asymmetry": 0.38, "Vzz_axis": "along c (towards a neighbouring Ag)", "isotope": "67Zn", "quadrupole_coupling_size_MHz": 5.14, "highest_NQR_line_MHz": 1.5}, "Zn2": {"Vzz_1e21_V_per_m2": 3.79, "asymmetry": 0.19, "Vzz_axis": "along a", "isotope": "67Zn", "quadrupole_coupling_size_MHz": 11.2, "highest_NQR_line_MHz": 3.33}}}, "structure": {"cell": {"a": 4.48, "b": 12.61, "c": 6.724}, "sites": [["Mg", "4d", 0, 0.2059, 0], ["Ag", "2a", 0, 0, 0.1852], ["Ag", "4d", 0, 0.1562, 0.4991], ["Ag", "4d", 0, 0.3612, 0.7089], ["Ag", "4d", 0, 0.3717, 0.2927], ["Zn", "2a", 0, 0, 0.7781], ["Zn", "2b", 0, 0.5, 0.9911]], "relaxed_in": "r²SCAN", "starting_structure": "a calculated one from the Alexandria database"}, "ground_state": {"method": "r²SCAN", "program": "dft", "energy_above_hull_meV_per_atom": 65, "magnetic_order": "none"}, "notes_on_the_results": {"notes": ["At Zn1, a coarser mesh of k-points changes the gradient by 6%.", "At Mg, Ag1, Ag2, Ag3 and Ag4, a coarser mesh of k-points may change the gradient by up to a quarter, or by 0.04 × 10²¹ V/m² where it is small.", "Where the asymmetry is near 1, Vzz's sign and axis say little."]}, "run_times": {"this_property": ["r²SCAN single point with electric field gradients (11 atoms, 1,080 k-points): 25 s on 16 vCPUs (AMD EPYC).", "r²SCAN single point with electric field gradients (11 atoms, 480 k-points): 63 s on 4 vCPUs (AMD EPYC).", "Together these used 11 vCPU-minutes."]}}